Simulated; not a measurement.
{"formula": "Na3NbO4", "space_group": "C2/m", "property": "orbital make-up of the electronic states", "method": {"name": "r²SCAN, with Löwdin's projections of the states", "program": "our DFT code", "known_error": "In our tests on 61 crystals, our DFT code and VASP agreed within 0.05 eV on a centre and 1 point on a share nine times in ten, but another choice of orbitals often changes a share by 10 to 60% of itself, and typically moves a centre by 0.1 eV, or by 0.3 for an early metal's d and 0.7 for a metal's p."}, "notes": ["Our DFT code projects the states on free atoms' orbitals, made orthogonal by Löwdin's method, and our own script averages over energy, so counts and shares are approximate.", "A shell's centre is the mean energy of the middle 80% of its filled states, over all its element's atoms, and its marks are the means around their 10% and 90% points. Its count includes its share of the bonds, so a formally empty shell has one too.", "What a shell has below the lowest energy that is counted, as in the 2s bands of N, O and F, is left out, so its count can be short.", "Energies are from the valence-band top, and states are counted down to −12 eV. A shell may have gaps between its marks, so its centre is a mean and needn't be a level. Weight in a distant band can pull a mark far out, and the centre too.", "The shares of the highest filled and the lowest empty state are means over any states that are degenerate with them. Those within 0.3 eV can differ, since a flatter band nearby can outweigh that state.", "The rest of the states lies in shells that aren't named, such as most elements' outer s, or in no orbital, as between the atoms. Most metals' empty p shells aren't projected on, so their neighbours' counts and shares take in part of that weight.", "The remaining notes are on the crystal's structure and ground state.", "In a wide-gap oxide of Ti, V, Nb, Ta, Mo or W, the gap in r²SCAN is typically 0 to 15% below the measured edge of absorption, by our tests."], "structure": {"cell": {"a": 11.077, "b": 12.959, "c": 5.717, "beta": 109.3}, "sites": [["Na", "2a", 0, 0, 0], ["Na", "2b", 0, 0.5, 0], ["Na", "4f", 0.25, 0.25, 0.5], ["Na", "4g", 0, 0.2408, 0], ["Na", "4h", 0, 0.124, 0.5], ["Na", "8j", 0.2456, 0.3734, 0.0203], ["Nb", "4h", 0, 0.3662, 0.5], ["Nb", "4i", 0.2388, 0, 0.47], ["O", "4i", 0.1546, 0, 0.7074], ["O", "4i", 0.3872, 0, 0.3016], ["O", "8j", 0.1042, 0.271, 0.7258], ["O", "8j", 0.1202, 0.3881, 0.3092], ["O", "8j", 0.1455, 0.1082, 0.2682]], "relaxed_in": "r²SCAN", "starting_structure": "a measured one from the Crystallography Open Database"}, "values": {"filled_shells": {"Nb 4d": {"electrons_per_atom": 2.6, "centre_eV": -2.9, "lower_mark_eV": -3.7, "upper_mark_eV": -1.8}, "O 2p": {"electrons_per_atom": 5.0, "centre_eV": -1.44, "lower_mark_eV": -3.3, "upper_mark_eV": -0.2}}, "shares_within_0.3_eV_of_the_valence_band_top_percent": {"O 2p": 97, "the rest": 2}, "shares_within_0.3_eV_of_the_conduction_band_bottom_percent": {"Nb 4d": 69, "O 2p": 23, "the rest": 8}, "shares_of_the_highest_filled_state_percent": {"O 2p": 98, "the rest": 2}, "shares_of_the_lowest_empty_state_percent": {"Nb 4d": 73, "O 2p": 16, "the rest": 11}}, "ground_state": {"method": "r²SCAN", "program": "our DFT code", "energy_above_hull_meV_per_atom": 0, "magnetic_order": "none"}, "run_times": {"this_property": ["Our DFT code, r²SCAN single point with density of states (32 atoms, 45 k-points, 539-point k-mesh for the density of states): 77 s on 16 vCPUs (AMD EPYC)."]}}